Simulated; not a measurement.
{"formula": "Sc4HfIr5", "space_group": "P4/mmm", "property": "relaxed structure and formation energy", "method": {"name": "r²SCAN", "program": "our DFT code", "known_error": "On alloys and other crystals with few anions or none in our tests, it missed measured formation enthalpies by 0.05 eV per atom and volumes by 1.5% on average. Its competing phases and elements may have used any of our builds. Put on one zero, their energies agreed within 0.13 meV per atom in nine of ten, but about one magnetic run in fifty ended in another state."}, "notes": ["A learned potential took the relaxation's first steps, and DFT finished it. No distortion of lower symmetry was looked for, except any that an order of spins or orbitals brings, so the crystal may be unstable against one.", "The values with spin–orbit coupling rest on a further run, with no atom moved. All the others leave it out. In our tests on six compounds, our DFT code and VASP differed by 0.01 eV per atom on average in the coupling's effect on the formation energy.", "The hull is built from a list of measured and predicted phases of these elements, in the same method. Most of those were relaxed by a learned potential and then loosely by DFT, which in a few left the potential's cell as it was.", "In our tests the cohesive energies of 22 transition metals missed by 0.4 eV per atom on average, and a compound carries its elements' errors in proportion.", "The states at the Fermi level are averaged over about 0.1 eV.", "A label such as Sc1 counts that element's sites, in the structure's order.", "The formation energy is relative to hcp Sc (ferromagnetic in r²SCAN, unlike the real metal; the moments lower that metal by about 40 meV per Sc atom), hcp Hf and fcc Ir.", "Our list of phases has no other structure of this formula, so none was compared."], "values": {"formation_energy_eV_per_atom": -1.094, "energy_above_hull_meV_per_atom": 14, "cohesive_energy_eV_per_atom": 6.9, "band_gap_eV": 0.0, "states_at_fermi_level_per_eV_per_atom": 0.27, "unenhanced_sommerfeld_coefficient_mJ_per_K2_per_mol_of_atoms": 0.64, "density_g_per_cm3": 13.05, "volume_Å3_per_atom": 16.79, "magnetic_order": "none", "formation_energy_with_spin_orbit_eV_per_atom": -1.079, "band_gap_with_spin_orbit_eV": 0.0, "states_at_fermi_level_with_spin_orbit_per_eV_per_atom": 0.28, "dimensions_of_bonding": 3, "is_polar": false, "nearest_neighbours_Å": {"Sc–Ir": 2.76, "Hf–Ir": 2.79}, "neighbours": {"Sc1": "8 Ir (4 at 2.76 and 4 at 2.86 Å), 5 Sc (4 at 3.15 and 1 at 3.32 Å) and 1 Hf at 3.47 Å", "Sc2": "8 Ir (4 at 2.78 and 4 at 2.80 Å) and 6 Sc (4 at 3.15 and 2 at 3.32 Å)", "Hf": "8 Ir at 2.79 Å, 4 Hf at 3.15 Å and 2 Sc at 3.47 Å", "Ir1": "8 Sc at 2.78 Å and 4 Ir at 3.15 Å", "Ir2": "4 Hf at 2.79 Å, 4 Sc at 2.86 Å and 4 Ir at 3.15 Å", "Ir3": "8 Sc (4 at 2.76 and 4 at 2.80 Å) and 4 Ir at 3.15 Å"}, "lowest_mixture_of_other_formulas": [{"formula": "ScIr", "space_group": "Pm-3m", "share_of_atoms": 0.8, "formation_energy_eV_per_atom": -1.122, "structure_is_from": "the Materials Project"}, {"formula": "HfIr", "space_group": "Cmcm", "share_of_atoms": 0.2, "formation_energy_eV_per_atom": -1.053, "structure_is_by_analogy": true}], "energy_above_that_mixture_meV_per_atom": 14}, "structure": {"cell": {"a": 3.153, "c": 16.891}, "sites": [["Sc", "2g", 0, 0, 0.2052], ["Sc", "2g", 0, 0, 0.4018], ["Hf", "1a", 0, 0, 0], ["Ir", "1d", 0.5, 0.5, 0.5], ["Ir", "2h", 0.5, 0.5, 0.0996], ["Ir", "2h", 0.5, 0.5, 0.3019]], "relaxed_in": "r²SCAN", "before_relaxation": {"source": "a calculated one from the Alexandria database", "space_group": "P4/mmm", "cell": {"a": 3.183, "c": 16.827}, "sites": [["Sc", "2g", 0, 0, 0.2029], ["Sc", "2g", 0, 0, 0.4009], ["Hf", "1a", 0, 0, 0], ["Ir", "1d", 0.5, 0.5, 0.5], ["Ir", "2h", 0.5, 0.5, 0.0988], ["Ir", "2h", 0.5, 0.5, 0.3007]]}}, "notes_on_the_results": {"notes": ["No lower state came from starting with parallel or opposed spins. The first, coarse run had moments, which died in the relaxation."]}, "run_times": {"relaxation_and_ground_state": ["The learned potential PET-MAD, first guess at the structure, which DFT may not use (10 atoms): 15 s on 4 vCPUs (AMD EPYC).", "Our DFT code, r²SCAN single point, 7 runs (10 atoms): from 12 s (50 k-points, spin-polarised) to 26 s (256 k-points, spin-polarised, light settings) on 4 vCPUs (AMD EPYC), summing to 2.1 min.", "Our DFT code, r²SCAN single point, 4 runs (20 atoms, 128 k-points, spin-polarised, light settings): 11 to 23 s each on 16 vCPUs (AMD EPYC), summing to 67 s.", "Our DFT code, r²SCAN relaxation, 3 runs (10 atoms): from 12 s (484 k-points, 4 steps) to 37 s (256 k-points, spin-polarised, 8 steps) on 16 vCPUs (AMD EPYC), summing to 74 s.", "Our DFT code, r²SCAN single point with band energies (10 atoms, 324 k-points, bands at 162 k-points): 12 s on 16 vCPUs (AMD EPYC).", "Our DFT code, r²SCAN single point with density of states (10 atoms, 162 k-points, 1,296-point k-mesh for the density of states): 23 s on 4 vCPUs (AMD EPYC).", "Our DFT code, r²SCAN+SOC single point with density of states (10 atoms, 162 k-points, 1,296-point k-mesh for the density of states): 20 s on 16 vCPUs (AMD EPYC).", "Together these used 57 vCPU-minutes."]}}